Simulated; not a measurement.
{"formula": "BaIrAl2", "space_group": "R-3m", "property": "electric field gradients and quadrupole couplings", "method": {"name": "r²SCAN", "program": "dft", "known_error": "These runs use's own PAW data, which differ from the ground state's."}, "notes": ["The gradients are for atoms at rest. Vzz is the tensor's principal value of largest size. A coupling is the size of eQVzz/h, for the isotope's tabulated quadrupole moment Q (Stone, IAEA, INDC(NDS)-0833, 2021).", "Spin–orbit coupling is left out, which can move the gradients at and beside Ir. In our tests it moved some heavy elements' by next to nothing, and Bi's in Bi₂Se₃ by over half."], "caution": "Some of these results are doubtful; see the notes after them.", "structure": {"cell": {"a": 4.322, "c": 18.17}, "sites": [["Ba", "3a", 0, 0, 0], ["Ir", "3b", 0, 0, 0.5], ["Al", "6c", 0, 0, 0.1914]], "relaxed_in": "r²SCAN", "starting_structure": "a calculated one from the Alexandria database"}, "values": {"sites": {"Ba": {"Vzz_1e21_V_per_m2": -14.0, "asymmetry": 0.0, "isotope": "137Ba", "quadrupole_coupling_size_MHz": 80.0, "highest_NQR_line_MHz": 40.0}, "Ir": {"Vzz_1e21_V_per_m2": 15.3, "asymmetry": 0.0, "Vzz_axis": "along c", "isotope": "191Ir", "quadrupole_coupling_size_MHz": 301, "highest_NQR_line_MHz": 151}, "Al": {"Vzz_1e21_V_per_m2": 4.79, "asymmetry": 0.0, "isotope": "27Al", "quadrupole_coupling_size_MHz": 17.0, "highest_NQR_line_MHz": 5.09}}}, "ground_state": {"method": "r²SCAN", "program": "dft", "energy_above_hull_meV_per_atom": 38, "magnetic_order": "none"}, "notes_on_the_results": {"notes": ["By Löwdin's projections in the DFT code, Ir's d orbitals hold 8.22 electrons, and dxy + dx²−y² − (dxz + dyz)/2 − dz² is −0.09, with z along the axis of Vzz. These counts move charge from anions to cations, so they compare only between sites with like neighbours, and to about 0.03 electron. A positive imbalance makes Vzz more positive, but uneven p orbitals, which aren't counted, often outweigh it.", "The gradient at Ir is less sure than the known error says.", "At Ba and Al, a coarser mesh of k-points may change the gradient by up to a quarter, or by 0.04 × 10²¹ V/m² where it is small.", "The remaining notes are on the crystal's structure and ground state.", "The crystal lies 38 meV per atom above another structure of this formula, one built by analogy with a form of BaIrIn₂, in space group Cmcm."]}, "run_times": {"this_property": ["r²SCAN single point with electric field gradients (4 atoms, 12,800 k-points): 3.5 min on 4 vCPUs (Intel Xeon).", "r²SCAN single point with electric field gradients on a coarser k-mesh as a check (4 atoms, 5,324 k-points): 41 s on 4 vCPUs (Intel Xeon).", "r²SCAN single point (4 atoms, 2,560 k-points): 15 s on 4 vCPUs (AMD EPYC).", "Together these used 18 vCPU-minutes."]}}